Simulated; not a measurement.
{"formula": "Ta3Mo7", "space_group": "C2/m", "property": "relaxed structure and formation energy", "method": {"name": "r²SCAN", "program": "dft", "known_error": "On alloys and other crystals with few anions or none in our tests, it missed measured formation enthalpies by 0.05 eV per atom and volumes by 1.5% on average. Its competing phases and elements may have used any of our builds. Put on one zero, their energies agreed within 0.13 meV per atom in nine of ten, but about one magnetic run in fifty ended in another state."}, "notes": ["A learned potential took the relaxation's first steps, and DFT finished it. No distortion of lower symmetry was looked for, except any that an order of spins or orbitals brings, so the crystal may be unstable against one.", "The values with spin–orbit coupling rest on a further run, with no atom moved. All the others leave it out.", "The hull is built from a list of measured and predicted phases of these elements, in the same method. Most of those were relaxed by a learned potential and then loosely by DFT, which in a few left the potential's cell as it was.", "In our tests the cohesive energies of 22 transition metals missed by 0.4 eV per atom on average, and a compound carries its elements' errors in proportion.", "The states at the Fermi level are averaged over about 0.1 eV.", "A label such as Ta1 counts that element's sites, in the structure's order.", "The formation energy is relative to bcc Ta and bcc Mo."], "values": {"formation_energy_eV_per_atom": -0.145, "energy_above_hull_meV_per_atom": 21, "cohesive_energy_eV_per_atom": 6.47, "band_gap_eV": 0.0, "states_at_fermi_level_per_eV_per_atom": 0.46, "unenhanced_sommerfeld_coefficient_mJ_per_K2_per_mol_of_atoms": 1.09, "density_g_per_cm3": 12.42, "volume_Å3_per_atom": 16.24, "magnetic_order": "none", "formation_energy_with_spin_orbit_eV_per_atom": -0.148, "band_gap_with_spin_orbit_eV": 0.0, "states_at_fermi_level_with_spin_orbit_per_eV_per_atom": 0.47, "dimensions_of_bonding": 3, "is_polar": false, "nearest_neighbours_Å": {"Mo–Mo": 2.75, "Ta–Mo": 2.76}, "neighbours": {"Ta1": "12 Mo (6 at 2.76, 2 at 2.77 and 4 at 3.19 Å) and 2 Ta at 3.17 Å", "Ta2": "11 Mo (8 at 2.76 to 2.79 and 3 at 3.20 Å) and 3 Ta (1 at 3.17 and 2 at 3.18 Å)", "Mo1": "4 Ta at 2.76 Å and 10 Mo (4 at 2.77 and 6 at 3.18 Å)", "Mo2": "9 Mo (3 at 2.75 and 6 at 3.17 to 3.21 Å) and 5 Ta (1 at 2.76, 2 at 2.77 and 2 at 2.78 Å)", "Mo3": "9 Mo (8 at 2.75 to 2.77 and 1 at 3.21 Å) and 5 Ta (2 at 3.19 and 3 at 3.20 Å)", "Mo4": "9 Mo (3 at 2.75 to 2.77 and 6 at 3.17 to 3.21 Å) and 5 Ta (4 at 2.76 and 1 at 2.79 Å)"}, "lowest_mixture_of_other_formulas": [{"formula": "TaMo2", "space_group": "I4/mmm", "share_of_atoms": 0.75, "formation_energy_eV_per_atom": -0.182, "structure_is_from": "OQMD"}, {"formula": "TaMo4", "space_group": "I4/mmm", "share_of_atoms": 0.25, "formation_energy_eV_per_atom": -0.115, "structure_is_from": "Alexandria"}], "energy_above_that_mixture_meV_per_atom": 21}, "structure": {"cell": {"a": 13.54, "b": 4.513, "c": 5.523, "beta": 105.79}, "sites": [["Ta", "2a", 0, 0, 0], ["Ta", "4i", 0.1993, 0, 0.8023], ["Mo", "2c", 0, 0, 0.5], ["Mo", "4i", 0.1998, 0, 0.3035], ["Mo", "4i", 0.3994, 0, 0.6006], ["Mo", "4i", 0.4014, 0, 0.1027]], "relaxed_in": "r²SCAN", "before_relaxation": {"source": "a calculated one from the Alexandria database", "space_group": "C2/m", "cell": {"a": 13.598, "b": 4.532, "c": 5.541, "beta": 105.77}, "sites": [["Ta", "2a", 0, 0, 0], ["Ta", "4i", 0.1994, 0, 0.8015], ["Mo", "2c", 0, 0, 0.5], ["Mo", "4i", 0.1998, 0, 0.3031], ["Mo", "4i", 0.3996, 0, 0.6004], ["Mo", "4i", 0.4013, 0, 0.1025]]}}, "notes_on_the_results": {"notes": ["Another structure of this formula, one from our own calculations in space group Amm2, lies 19 meV per atom below the crystal. That structure has a formation energy of −0.164 eV per atom and 16.2 Å³ per atom, and is listed with 10 atoms in its primitive cell. On its own mesh of k-points, that structure's gap is zero in r²SCAN.", "The relaxed crystal is itself among the listed phases, one from Alexandria.", "No lower state came from starting with parallel spins."]}, "run_times": {"relaxation_and_ground_state": ["The learned potential PET-MAD, first guess at the structure, which DFT may not use (10 atoms): 11 s on 4 vCPUs (Intel Xeon).", "r²SCAN single point, 5 runs (10 atoms): from 15 s (200 k-points, light settings) to 50 s (588 k-points) on 4 vCPUs (Intel Xeon), summing to 2.4 min.", "r²SCAN relaxation, 2 runs (10 atoms): 88 s (240 k-points, 5 steps) and 89 s (588 k-points, 4 steps) on 4 vCPUs.", "r²SCAN single point with band energies (10 atoms, 315 k-points, bands at 433 k-points): 91 s on 4 vCPUs (Intel Xeon Platinum 8375C).", "r²SCAN single point with density of states (10 atoms, 128 k-points, 1,024-point k-mesh for the density of states): 28 s on 4 vCPUs (Intel Xeon 6975P-C).", "r²SCAN+SOC single point with density of states (10 atoms, 128 k-points, 1,024-point k-mesh for the density of states): 21 s on 16 vCPUs (Intel Xeon 6975P-C).", "Together these used 35 vCPU-minutes."]}}